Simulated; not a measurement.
{"formula": "Nd2Mo2O7", "space_group": "I4_1/a", "property": "relaxed structure and formation energy", "method": {"name": "r²SCAN+U (U = 2.7 eV on Mo)", "program": "our DFT code", "known_error": "On oxides and halides with a U in our tests, it missed measured formation enthalpies by 0.03 eV per atom and volumes by 1% on average. Its competing phases and elements may have used one too. Put on one zero, their energies agreed within 0.13 meV per atom in nine of ten, but about one magnetic run in fifty ended in another state."}, "notes": ["A learned potential took the relaxation's first steps, and DFT finished it. No distortion of lower symmetry was looked for, except any that an order of spins or orbitals brings, so the crystal may be unstable against one.", "The hull is built from a list of measured and predicted phases of these elements, in the same method. Most of those were relaxed by a learned potential and then loosely by DFT, which in a few left the potential's cell as it was.", "The energies of the metals with a U, and of O₂, F₂ and Cl₂, each have a shift that is fitted to measured formation enthalpies.", "A label such as O1 counts that element's sites, in the structure's order.", "The formation energy is relative to double hcp Nd, Mo's fitted energy and O₂'s fitted energy.", "The relaxed crystal is itself among the listed phases, one from the Materials Project.", "Nd is calculated as trivalent, with its 4f electrons held in the core, so their moment and levels are left out. Its PAW file is pslibrary's, regenerated with an added f projector that was set by agreement with VASP.", "The gap in r²SCAN+U may be too narrow, but a U on Mo or W can also open a gap in a crystal that is really a metal.", "r²SCAN+U can choose the wrong magnetic order, or give one to a crystal that really has none.", "With a U, an order of the d orbitals can distort a crystal far more than it really does."], "caution": "Some of these results are doubtful; see the notes after them.", "structure": {"origin_choice": 2, "cell": {"a": 7.445, "c": 10.508}, "sites": [["Nd", "8c", 0, 0, 0], ["Mo", "8d", 0, 0, 0.5], ["O", "4a", 0, 0.25, 0.125], ["O", "8e", 0, 0.25, 0.4189], ["O", "16f", 0.2063, 0.0412, 0.6318]], "relaxed_in": "r²SCAN+U (U = 2.7 eV on Mo)", "before_relaxation": {"source": "a calculated one from the Materials Project", "space_group": "Fd-3m", "origin_choice": 2, "cell": {"a": 10.484}, "sites": [["Nd", "16c", 0, 0, 0], ["Mo", "16d", 0.5, 0.5, 0.5], ["O", "8a", 0.125, 0.125, 0.125], ["O", "48f", 0.4186, 0.125, 0.125]]}}, "values": {"formation_energy_eV_per_atom": -2.887, "energy_above_hull_meV_per_atom": 0, "band_gap_eV": 0.79, "gap_is_direct": false, "least_direct_gap_eV": 1.2, "density_g_per_cm3": 6.76, "volume_Å3_per_atom": 13.24, "magnetic_order_without_4f_moments": "ferromagnetic", "kind_of_order_is_decided_in_this_method": true, "net_moment_without_4f_moments_μB_per_formula_unit": 4.0, "dimensions_of_bonding": 3, "is_polar": false, "nearest_neighbours_Å": {"Mo–O": 2.02, "Nd–O": 2.28}, "neighbours": {"Nd": "8 O at 2.28 to 2.61 Å", "Mo": "6 O (2 at 2.02, 2 at 2.05 and 2 at 2.09 Å) [MoO₆ octahedron, angles 82 to 98°]", "O1": "4 Nd at 2.28 Å", "O2": "2 Mo at 2.05 Å (131° apart) and 2 Nd at 2.57 Å", "O3": "2 Mo at 2.02 and 2.09 Å (130° apart) and 2 Nd at 2.52 and 2.61 Å"}, "shortest_distances_of_other_pairs_Å": {"Nd–Nd": 3.72, "Nd–Mo": 3.72, "Mo–Mo": 3.72}, "lowest_mixture_of_other_formulas": [{"formula": "NdMoO4", "space_group": "C2/c", "share_of_atoms": 0.545, "formation_energy_eV_per_atom": -2.844, "structure_is_from": "Alexandria"}, {"formula": "NdMoO3", "space_group": "Pnma", "share_of_atoms": 0.455, "formation_energy_eV_per_atom": -2.907, "structure_is_by_analogy": true}], "energy_above_that_mixture_meV_per_atom": -14}, "measured": ["The measured magnetic order is ferrimagnetic, non-collinear, with the net Nd moment opposite to Mo's, at 1.6 K, by neutron diffraction, on a single crystal (Yasui et al., arXiv:cond-mat/0211369, 2002). The calculation holds the 4f electrons of Nd in the core, and so leaves out their moments. Where those moments order, they can change the other spins' order too, so the calculated order may be one that the real crystal has only when it is warmer.", "The measured ordered moment of its Mo atoms is about 1.3 μB, at 1.6 K, by neutron diffraction, on a single crystal (Yasui et al., arXiv:cond-mat/0211369, 2002).", "The measured Curie temperature of its Mo atoms is 93 K, on a single crystal (quoted by Yasui et al., arXiv:cond-mat/0211369, 2002).", "A real order can be non-collinear, or repeat over a longer distance than any of the few arrangements that are calculated.", "An ordered moment that is measured by neutrons includes the orbital part, and in an antiferromagnet is lowered by zero-point fluctuations of the spins, while a calculated one is the spin within a sphere."], "notes_on_the_results": {"notes": ["The crystal's relaxation began in space group Fd-3m with 22 atoms in the primitive cell, and didn't keep that symmetry.", "Through its 8 O, Nd shares edges with 6 Nd and 6 Mo. Through its 6 O, Mo shares edges with 6 Nd, and corners with 6 Mo (Mo–O–Mo 130 to 131°).", "No other structure of this formula was found to lie lower.", "Holding 4f in the core leaves false steps in formation energy from one lanthanide to the next. In our tests against measurement, and relative to La₂O₃, the sesquioxides in plain r²SCAN are bound too weakly by 0.4 eV for each Pr, 0.25 for Nd and 0.1 for Sm, and too strongly by up to 0.1 for Tb to Er and 0.2 for Tm. Gd's and Lu's, with 4f in the valence, are 0.15 and 0.2 too weak on that scale. The steps are smaller in alloys. The energy above the hull mostly cancels these steps. A frozen 4f shell overstates the lanthanides' contraction. In our r²SCAN tests against measured cells, insulators' volumes were typically 2% too large with Pr or Nd and 1 to 2% too small with Dy to Tm, against 0.5% too large with Y, La or Lu. In r²SCAN+U, our DFT code puts Mo₂O₃, of which our lists have no measured sample, 0.2 eV per Mo below a mixture of Mo and MoO₂, with the metal at its fitted energy. VASP, whose U acts on other orbitals, puts it 0.1 eV above. So the energy of a reaction in which trivalent Mo changes its valence is unsure by a few tenths of an eV per Mo, which can bear on the energy above the hull. The U also works against Mo–Mo bonds, and removes the pairs of MoO₂'s measured structure.", "The gap depends on the magnetic order: on the k-points of the final runs in r²SCAN+U, an order with opposed spins at +15.4 meV per Mo has a gap about 0.3 eV wider than the given order's.", "Occupations of the d shells' natural orbitals, out of 1 for each spin, with U = 2.7 eV on Mo: Mo, majority 0.98, 0.96, 0.38, 0.35, 0.31 and minority 0.33, 0.31, 0.18, 0.14, 0.12.", "The electrons with a U may settle in several states, and this is the lowest that a search found in this cell. The orbitals with a U have less symmetry than the starting structure, and the atoms were free to follow.", "The band gap is indirect, from a point near k = (0.65, 0.24, 0) to Γ. Both edges of the gap belong to the majority spin. The least direct gap within one spin lies at a point near k = (0.23, 0.67, 0.01). Here k is in the reciprocal axes of the conventional cell."]}, "run_times": {"relaxation_and_ground_state": ["The learned potential PET-OMat, first guess at the structure, which DFT may not use (22 atoms): 8 s on 4 vCPUs (Intel Xeon).", "Our DFT code, r²SCAN+U single point (22 atoms, 3×3×3 k-mesh, spin-polarised): 14 s on 4 vCPUs (AMD EPYC).", "Our DFT code, r²SCAN+U search for the lowest filling of the orbitals, 3 runs (22 atoms, 2×2×2 k-mesh, spin-polarised, light settings): 21 s to 4.4 min each on 4 vCPUs (AMD EPYC), summing to 6.3 min.", "Our DFT code, r²SCAN+U single point, 9 runs (22 atoms): from 10 s (3×3×3 k-mesh, spin-polarised) to 26 s (4×4×4 k-mesh, spin-polarised, light settings) on 4 vCPUs (AMD EPYC), summing to 2.5 min.", "Our DFT code, r²SCAN+U single point, 8 runs (spin-polarised): from 11 s (22 atoms, 4×4×4 k-mesh, light settings) to 53 s (44 atoms, 32 k-points, light settings) on 16 vCPUs (AMD EPYC), summing to 4.2 min.", "Our DFT code, r²SCAN+U relaxation, 9 runs (spin-polarised): from 15 s (22 atoms, 5×5×5 k-mesh, 2 steps) to 4.8 min (44 atoms, 64 k-points, 2 steps) on 16 vCPUs (AMD EPYC), summing to 12 min.", "Our DFT code, r²SCAN+U single point with band energies, 3 runs (22 atoms, 128 k-points, spin-polarised): from 18 s (bands at 30 k-points) to 22 s (bands at 76 k-points) on 16 vCPUs (AMD EPYC), summing to 60 s.", "Together these used 5.2 vCPU-hours."]}}